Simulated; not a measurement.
{"formula": "RaSr3Ti4O12", "space_group": "P4/mmm", "property": "spin–orbit splittings at the band edges", "method": {"name": "r²SCAN with spin–orbit coupling", "program": "dft", "known_error": "In our tests on 11 semiconductors with no atom heavier than tellurium, r²SCAN's split-off energies were typically 5% under the measured ones (in Carrier and Wei, arXiv:cond-mat/0403409), while its gaps are usually too narrow, and its spin splittings have had only one test against measurement (Sakano et al., arXiv:1205.3005)."}, "notes": ["The bands, and so the gap, were made self-consistent with spin–orbit coupling, with no atom moved.", "The crystal has an inversion, which with time reversal keeps every level twofold, so no band's spins are split.", "The remaining notes are on the crystal's structure and ground state.", "Nearly all the compounds of Ra from which the hull is built are copies of like elements' compounds, so a missing competing phase is likelier than usual.", "The gap in r²SCAN is typically 20 to 30% too narrow, by our tests."], "values": {"r²SCAN_gap_without_the_coupling_eV": 2.21, "r²SCAN_gap_with_the_coupling_eV": 2.17, "valence_top_at": "M", "conduction_bottom_at": "Γ", "valence_spin_splitting_meV": 0, "valence_spin_splitting_coefficient_α_eV_Å": 0, "conduction_spin_splitting_meV": 0, "conduction_spin_splitting_coefficient_α_eV_Å": 0}, "structure": {"cell": {"a": 3.944, "c": 15.784}, "sites": [["Ra", "1a", 0, 0, 0], ["Sr", "1b", 0, 0, 0.5], ["Sr", "2g", 0, 0, 0.2539], ["Ti", "2h", 0.5, 0.5, 0.1315], ["Ti", "2h", 0.5, 0.5, 0.377], ["O", "1c", 0.5, 0.5, 0], ["O", "1d", 0.5, 0.5, 0.5], ["O", "2h", 0.5, 0.5, 0.2538], ["O", "4i", 0, 0.5, 0.1338], ["O", "4i", 0, 0.5, 0.3771]], "relaxed_in": "r²SCAN", "starting_structure": "a guess, made by putting other elements into another crystal's structure, with its cell estimated from like compounds, by learned potentials and a fit to DFT's volumes"}, "ground_state": {"method": "r²SCAN", "program": "dft", "energy_above_hull_meV_per_atom": 11, "magnetic_order": "none"}, "notes_on_the_results": {"notes": ["Without the coupling, neither edge is a threefold level that lies clear of the other bands, so no split-off energy is given."]}, "run_times": {"this_property": ["r²SCAN+SOC single point with band energies (20 atoms, 32 k-points, with a search for the band edges over many further k-points): 6.8 min on 16 vCPUs (Intel Xeon)."]}}